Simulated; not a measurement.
{"formula": "Na3LiPa2S6", "space_group": "C2/m", "property": "refractive index and optical absorption", "method": {"name": "r²SCAN by independent particles, moved to HSE06's gap, without excitons, local fields, phonons or spin–orbit coupling", "program": "dft", "known_error": "We have no test on magnets, and in our tests on 54 other crystals with direct gaps over 1.2 eV, it missed the refractive index measured below the gap by 3% on average."}, "notes": ["Spin–orbit coupling, which is left out, splits a partly filled f shell, and may change the gap and this spectrum markedly.", "The onsets share the error of HSE06's gap. We have no test on such magnets, and in our tests on four magnetic dioxides of actinides HSE06 missed the measured gap by 0.3 eV on average.", "Coordinates of k are in the reciprocal axes of the conventional cell.", "The remaining notes are on the crystal's structure and ground state.", "Few compounds of Pa have been made, so a missing competing phase is likelier than usual.", "A partly filled 5f shell has several states in r²SCAN, and a calculation can end in one that is up to 0.1 eV per atom above the lowest, with another gap and another ranking of the magnetic orders.", "r²SCAN puts the filled 5f levels of protactinium too high and the empty ones too low, so the real gap may be much wider than r²SCAN's.", "With spin–orbit coupling a gap in r²SCAN is usually too narrow, so it needn't be nearer the real one than the gap without.", "r²SCAN can choose the wrong magnetic order, or give one to a crystal that really has none."], "caution": "Some of these results are doubtful; see the notes after them.", "values": {"refractive_index_at_long_wavelengths": 2.17, "electronic_permittivity": 4.69, "refractive_index_at_589_nm": 2.34, "refractive_index_at_589_nm_by_polarisation": {"perpendicular to the ab plane": 2.23, "along b": 2.4, "along a": 2.4}, "birefringence_at_long_wavelengths": 0.12, "birefringence_at_589_nm": 0.176, "abbe_number": null, "onset_of_direct_absorption_at_1_per_μm_eV": 2.17, "onset_above_band_gap_eV": 0.0, "onset_of_direct_absorption_at_10_per_μm_eV": 4.65, "direct_absorption_at_589_nm_per_μm": 0, "efficiency_of_an_ideal_solar_cell_0.5_μm_thick_by_direct_absorption_percent": 14.5}, "structure": {"cell": {"a": 6.967, "b": 12.056, "c": 6.985, "beta": 109.41}, "sites": [["Na", "2a", 0, 0, 0], ["Na", "4g", 0, 0.3381, 0], ["Li", "2d", 0, 0.5, 0.5], ["Pa", "4h", 0, 0.1671, 0.5], ["S", "4i", 0.2338, 0, 0.7302], ["S", "8j", 0.2481, 0.3286, 0.7293]], "relaxed_in": "r²SCAN", "starting_structure": "a calculated one from the Alexandria database"}, "ground_state": {"method": "r²SCAN", "program": "dft", "energy_above_hull_meV_per_atom": 1, "magnetic_order": "antiferromagnetic"}, "notes_on_the_results": {"notes": ["Every transition is moved up by 1.35 eV, which makes the least direct gap 2.17 eV, as in HSE06. That is also its band gap.", "The transition across r²SCAN's least direct gap, at a point near k = (0.33, 1, −0.33), is forbidden or nearly so: its Kane energy 2|p|²/m is under 0.01 eV. No transition at that point up to 3.0 eV higher has a mean Kane energy of 1 eV.", "Up to 9 eV, the mean ε₂, smoothed by 0.1 eV, has 5 peaks, of which the lowest in energy and the most prominent are 0.67 at 2.9 eV, 6.0 at 5.4 eV, 6.2 at 6.6 eV and 5.5 at 7.9 eV.", "The mean index doesn't rise from 656 nm to 486, where it is 2.26 and 2.26, so it has no Abbe number.", "Sunlight (AM1.5G) offers 11.2 mA/cm² above the band gap of 2.17 eV, of which a film 500 nm thick on a mirror, with no reflection at its front, absorbs 8.5. With only the radiative loss of a perfect absorber with that gap, a film's efficiency would be 14.5%. That is as uncertain as the absorption near the edge.", "The shift exceeds the gap that it corrects, so the strength of the absorption near the edge is uncertain. Where that absorption is strong, the index is uncertain too, even at long wavelengths. In a magnet one shift for all transitions is crude, and those within an ion's own shell, which colour many such crystals, are missing. With Pa, spin–orbit coupling could lower the edge by anything from almost nothing to about 1.2 eV, and no value from this spectrum is corrected for that. If p, d or f levels of Pa form a band edge, spin–orbit coupling mixes them, which can brighten a weak or forbidden transition, though not one that parity forbids. r²SCAN misplaces the f levels of Pa, so the transitions from or to them are unreliable.", "The remaining notes are on the crystal's structure and ground state.", "The ground state's moments on protactinium are the spins alone, without the orbital moments that spin–orbit coupling brings. The real moments on protactinium, and their order, may be quite different, or they may vanish."]}, "run_times": {"this_property": ["HSE06 single point with band energies, 2 runs (12 atoms, 3×3×3 k-mesh, bands at 6 k-points, spin-polarised): 3.5 to 4.2 min each on 16 vCPUs (Intel Xeon).", "PBEsol+U single point, 2 runs (12 atoms, 12 k-points, spin-polarised): 22 s to 2.8 min each on 4 vCPUs (Intel Xeon).", "PBEsol+U search for the lowest filling of the orbitals (12 atoms, 12 k-points, spin-polarised, light settings): 3.1 min on 4 vCPUs (Intel Xeon).", "r²SCAN single point with independent-particle optics, 2 runs (12 atoms, 135 k-points, spin-polarised): 67 s (1 k-point for the optics, 42 empty bands) and 10 min (76 empty bands, k·p interpolation between the k-points) on 16 vCPUs (Intel Xeon).", "Together these used 5.5 vCPU-hours."]}}